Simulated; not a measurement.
{"formula": "Ti2FeCo", "space_group": "P4/mmm", "property": "relaxed structure and formation energy", "method": {"name": "r²SCAN", "program": "dft", "known_error": "On magnetic metals in our tests, it missed measured formation enthalpies by 0.08 eV per atom and volumes by 2% on average. Its competing phases and elements may have used any of our builds. Put on one zero, their energies agreed within 0.13 meV per atom in nine of ten, but about one magnetic run in fifty ended in another state."}, "notes": ["A learned potential took the relaxation's first steps, and DFT finished it. No distortion of lower symmetry was looked for, except any that an order of spins or orbitals brings, so the crystal may be unstable against one.", "The hull is built from a list of measured and predicted phases of these elements, in the same method. Most of those were relaxed by a learned potential and then loosely by DFT, which in a few left the potential's cell as it was.", "In our tests the cohesive energies of 22 transition metals missed by 0.4 eV per atom on average, and a compound carries its elements' errors in proportion.", "The states at the Fermi level are averaged over about 0.1 eV.", "The formation energy is relative to ω-Ti (lower in r²SCAN than its usual form), ferromagnetic bcc Fe and ferromagnetic fcc Co (lower in r²SCAN than its usual form).", "r²SCAN puts the magnetic metals Cr, Fe and Co too low in energy beside many of their compounds, so one that has been made can seem unstable, most of all where that element is among its competing phases. In our tests, the formation energies of CoSb, Co₂P, Zr₂Co, HfCo₂, FeGe, FeSi and Cr₃Si lay about 0.1 to 0.2 eV per atom above measured ones, but those of Pt's alloys with Cr or Fe (CrPt₃, FePt, FePt₃ and Fe₃Pt) lay about as far below.", "r²SCAN can give a metal moments that are too large, or that the real one lacks, and can choose the wrong order."], "caution": "Some of these results are doubtful; see the notes after them.", "values": {"formation_energy_eV_per_atom": -0.322, "energy_above_hull_meV_per_atom": 1, "cohesive_energy_eV_per_atom": 5.01, "band_gap_eV": 0.0, "states_at_fermi_level_per_eV_per_atom": 0.43, "unenhanced_sommerfeld_coefficient_mJ_per_K2_per_mol_of_atoms": 1.02, "density_g_per_cm3": 6.59, "volume_Å3_per_atom": 13.26, "magnetic_order": "ferrimagnetic", "kind_of_order_is_decided_in_this_method": true, "net_moment_μB_per_formula_unit": 0.97, "dimensions_of_bonding": 3, "is_polar": false, "nearest_neighbours_Å": {"Ti–Fe": 2.57, "Ti–Co": 2.59}, "neighbours": {"Ti": "4 Fe at 2.57 Å, 4 Co at 2.59 Å and 6 Ti (1 at 2.94, 4 at 2.98 and 1 at 3.03 Å)", "Fe": "8 Ti at 2.57 Å, 4 Fe at 2.98 Å and 2 Co at 2.98 Å", "Co": "8 Ti at 2.59 Å, 4 Co at 2.98 Å and 2 Fe at 2.98 Å"}, "lowest_mixture_of_other_formulas": [{"formula": "Ti3FeCo2", "space_group": "P-3m1", "share_of_atoms": 0.75, "formation_energy_eV_per_atom": -0.355, "structure_is_from": "Alexandria"}, {"formula": "TiFe", "space_group": "Pm-3m", "share_of_atoms": 0.25, "formation_energy_eV_per_atom": -0.228, "structure_is_from": "the Materials Project"}], "energy_above_that_mixture_meV_per_atom": 1}, "structure": {"cell": {"a": 2.981, "c": 5.969}, "sites": [["Ti", "2g", 0, 0, 0.2464], ["Fe", "1c", 0.5, 0.5, 0], ["Co", "1d", 0.5, 0.5, 0.5]], "relaxed_in": "r²SCAN", "before_relaxation": {"source": "a calculated one from the Alexandria database", "space_group": "P4/mmm", "cell": {"a": 2.969, "c": 5.916}, "sites": [["Ti", "2g", 0, 0, 0.2476], ["Fe", "1c", 0.5, 0.5, 0], ["Co", "1d", 0.5, 0.5, 0.5]]}}, "notes_on_the_results": {"notes": ["Another structure of this formula, one from the Materials Project in space group Fm-3m, lies 2 meV per atom below the crystal, which counts as a tie, and has nearly the same volume."]}, "run_times": {"relaxation_and_ground_state": ["The learned potential PET-OMat, first guess at the structure, which DFT may not use (4 atoms): 8 s on 4 vCPUs (AMD EPYC).", "r²SCAN single point, 3 runs (4 atoms, spin-polarised): from 12 s (192 k-points) to 36 s (810 k-points, light settings) on 4 vCPUs (Intel Xeon), summing to 80 s.", "r²SCAN relaxation (4 atoms, 810 k-points, spin-polarised, 6 steps): 25 s on 4 vCPUs (Intel Xeon).", "r²SCAN relaxation, 2 runs (spin-polarised): 13 s (8 atoms, 392 k-points, 6 steps) and 21 s (4 atoms, 3,872 k-points, 5 steps) on 16 vCPUs (Intel Xeon).", "r²SCAN single point, 19 runs: from 7 s (4 atoms, 800 k-points, light settings) to 50 s (8 atoms, 400 k-points, spin-polarised, light settings) on 4 vCPUs (Intel Xeon), summing to 6.8 min.", "r²SCAN single point, 4 runs (8 atoms, 400 k-points, spin-polarised, light settings): 8 to 66 s each on 16 vCPUs, summing to 2.1 min.", "r²SCAN single point with band energies (4 atoms, 3,872 k-points, bands at 364 k-points, spin-polarised): 40 s on 16 vCPUs (Intel Xeon).", "Together these used 89 vCPU-minutes."]}}